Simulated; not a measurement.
{"material": "amorphous Ge₂₅Sn₇Se₄₁S₂₇", "family": "selector and phase-change alloys", "design": {"base": "Se", "second": "Sn", "second_percent": 7, "third": "Ge", "third_percent": 25, "fourth": "S", "fourth_percent": 27}, "nominal_atomic_percent": {"Ge": 25.0, "S": 27.0, "Se": 41.0, "Sn": 7.0}, "method": "One cell of this glass, which learned potentials quenched from the melt and DFT then relaxed. One cell's values scatter about the glass's. The melts were cooled under a load, which was chosen to bring six trial glasses near their measured densities. So fast a quench leaves more disorder than a real glass has, and the composition may really crystallise or unmix. VASP then calculated the cells in r²SCAN+rVV10 at one k-point, without spin. A cell counts as relaxed if no force is over 0.15 eV/Å. A learned potential proposes how the ions follow a strain or a field, and directions in which it slides are pinned. That can leave one cell's modulus a fifth too high. The moduli are Voigt's averages, an upper bound. Neighbours are counted within 0.4 Å of the sum of their covalent radii but not across four-membered rings, and their means are over the atoms. The mean bond length averages each kind of bond's median. The formation energy is from the elements' crystals and molecules, whose runs had their own cutoff and k-meshes, with no correction. The electrons' responses are plain r²SCAN's. The spectrum is of independent electrons on a finer mesh, with the empty bands raised by HSE06's shift. Tauc's line is fitted where α is 100,000 to 400,000 per cm. The index is at 1550 nm, from that spectrum alone. The index leaves out the defects' absorption, below the Tauc gap or under 0.25 eV in r²SCAN. A nearly gapless cell's index can be a fifth from the others'.", "check_against_measurements": {"summary": "Against measurements on chalcogenide films and glasses, this method's mean error, and its root-mean-square error in a change, were: density 3% low and 4% (32 cases, and 1 with no value); Young's modulus 14% low and 20% (32 cases); index 7% high and 11% (18 cases); dielectric constant κ 4% high and 24% (8 cases, and 2 with no value); Tauc gap 22% low and 29% (27 cases). Over amorphous materials of all sorts, they were 1% high and 2% for 50 bond lengths, and 1% high and 13% for 53 coordination numbers. Between like materials the Tauc gap did no better than predicting no change. There were too few cases to judge dielectric constant κ. No formation energy or thermal conductivity was compared.", "properties": {"density": {"bar": "met", "least_change_taken_as_resolved": "10%"}, "Young's modulus": {"bar": "missed, with an error in a change of 20%, against a bar of 13% and 44% for predicting no change", "least_change_taken_as_resolved": "22%"}, "refractive index": {"bar": "missed, with an error in a change of 11%, against a bar of 3.5% and 22% for predicting no change", "least_change_taken_as_resolved": "13%"}, "mean bond length": {"bar": "missed, with an error in a change of 2.7% among films, against a bar of 2% and 22% for predicting no change", "least_change_taken_as_resolved": "4%"}, "mean coordination number": {"bar": "missed, with an error in a change of 13% (15% among films), against a bar of 10% and 69% for predicting no change", "least_change_taken_as_resolved": "17%"}}, "failed": {"Tauc gap, between like materials": "an error in a change of 29%, against a bar of 9% and 24% for predicting no change"}}, "atoms_in_the_cell": {"Ge": 25, "S": 27, "Se": 41, "Sn": 7}, "density_g_per_cm3": 3.701, "youngs_modulus_gpa": 12.897, "mean_coordination": 2.64, "mean_bond_length_angstrom": 2.359, "formation_energy_ev_per_atom": -0.236, "static_dielectric_constant": 8.083, "refractive_index": 2.335, "tauc_gap_ev": 1.728, "bulk_modulus_gpa": 12.666, "shear_modulus_gpa": 4.847, "electronic_dielectric_constant": 5.392, "hse06_gap_between_levels_at_gamma_ev": 1.74, "failures": [], "structure_from_the_learned_potential": {"cubic_cell_side_angstrom": 14.273, "positions_angstrom": {"Ge": [[0.237, 3.523, 0.561], [1.48, 3.569, 6.406], [10.119, 5.7, 14.247], [13.333, 13.76, 7.291], [12.455, 4.634, 6.098], [9.43, 5.061, 7.649], [5.589, 13.962, 6.71], [12.539, 10.147, 3.728], [2.474, 6.171, 8.844], [7.181, 6.476, 5.559], [7.016, 8.934, 11.329], [2.164, 13.798, 13.966], [2.833, 5.0, 0.34], [7.468, 13.026, 3.929], [3.813, 9.151, 10.47], [0.451, 8.775, 10.751], [6.731, 1.154, 9.631], [12.989, 11.414, 9.147], [10.55, 7.484, 5.207], [8.771, 3.033, 14.077], [9.058, 2.84, 10.56], [13.526, 2.786, 8.848], [4.975, 8.463, 5.176], [8.969, 10.159, 13.274], [4.148, 12.068, 1.981]], "S": [[2.727, 7.033, 1.232], [5.623, 10.399, 10.384], [0.855, 6.617, 10.317], [2.216, 1.245, 12.531], [8.184, 5.059, 13.314], [9.958, 7.556, 1.238], [13.134, 4.904, 8.202], [3.488, 9.917, 5.07], [7.005, 12.391, 7.415], [11.794, 12.109, 7.394], [6.092, 0.37, 4.641], [13.314, 2.851, 11.018], [10.508, 9.603, 4.516], [7.059, 9.013, 13.556], [9.936, 2.014, 12.406], [4.25, 12.956, 14.138], [2.208, 3.303, 1.631], [1.956, 5.732, 6.703], [0.455, 12.673, 13.209], [10.072, 4.634, 9.766], [13.51, 8.907, 2.176], [13.248, 1.772, 0.212], [8.874, 1.263, 8.981], [13.494, 5.306, 1.475], [9.087, 14.027, 2.734], [1.362, 2.279, 8.218], [10.395, 3.787, 6.097]], "Se": [[2.062, 6.683, 3.355], [10.851, 9.209, 0.117], [12.013, 1.383, 7.697], [11.509, 5.928, 12.35], [11.94, 14.028, 11.124], [7.129, 4.789, 7.222], [3.611, 4.391, 9.896], [10.885, 13.56, 3.935], [1.158, 4.633, 12.841], [6.705, 3.175, 10.956], [14.239, 10.153, 5.396], [3.298, 2.584, 5.257], [12.124, 11.726, 11.343], [7.168, 1.597, 0.682], [12.165, 12.166, 2.519], [12.667, 6.586, 4.797], [1.995, 10.591, 10.709], [8.842, 12.431, 13.698], [13.982, 3.309, 4.883], [3.468, 14.24, 2.976], [9.157, 9.829, 10.859], [10.052, 7.367, 7.553], [8.677, 12.444, 5.923], [1.363, 0.024, 1.904], [6.26, 13.694, 11.098], [3.516, 12.849, 6.931], [0.584, 12.869, 8.857], [10.383, 3.791, 1.357], [7.004, 6.784, 10.392], [5.101, 6.304, 4.377], [5.285, 1.707, 7.9], [5.02, 4.597, 13.813], [6.289, 11.305, 2.688], [6.946, 8.747, 6.342], [13.13, 9.076, 9.04], [14.201, 13.879, 5.049], [3.725, 7.905, 12.463], [8.887, 6.303, 3.984], [0.041, 8.862, 13.101], [2.417, 10.548, 1.527], [3.773, 8.046, 8.379]], "Sn": [[14.057, 0.722, 12.328], [8.996, 12.873, 11.09], [4.917, 5.876, 11.541], [5.38, 1.499, 12.973], [13.63, 6.459, 13.605], [2.339, 0.207, 5.438], [1.394, 9.192, 3.522]]}}, "structure_relaxed_by_dft": {"cubic_cell_side_angstrom": 14.468, "positions_angstrom": {"Ge": [[0.162, 3.662, 0.552], [1.524, 3.456, 6.627], [10.038, 5.673, 14.074], [13.469, 14.077, 7.652], [12.754, 4.8, 6.382], [9.592, 5.199, 7.714], [5.46, 13.754, 6.732], [12.795, 10.374, 4.021], [2.473, 6.269, 8.968], [7.543, 6.963, 5.616], [6.972, 9.171, 11.413], [2.258, 14.263, 14.179], [2.862, 5.099, 0.349], [7.823, 12.62, 4.362], [3.738, 9.246, 10.564], [0.389, 8.91, 10.907], [6.739, 1.062, 9.519], [13.174, 11.691, 9.508], [11.033, 7.809, 5.736], [8.685, 2.928, 13.975], [8.994, 2.782, 10.424], [13.719, 2.883, 9.139], [6.014, 9.391, 4.598], [8.902, 10.393, 13.401], [4.311, 11.462, 2.432]], "S": [[3.339, 6.954, 1.496], [5.512, 10.554, 10.422], [0.835, 6.768, 10.462], [2.136, 1.603, 12.82], [8.2, 4.907, 13.014], [9.627, 7.466, 0.915], [13.352, 5.0, 8.52], [4.04, 10.351, 4.539], [6.892, 12.297, 7.654], [11.893, 12.476, 7.864], [5.964, 13.899, 4.555], [13.446, 2.931, 11.312], [11.105, 10.023, 5.447], [6.925, 9.339, 13.635], [9.782, 1.814, 12.283], [4.329, 13.588, 14.312], [2.106, 3.455, 1.663], [2.055, 5.638, 6.856], [0.632, 13.057, 13.273], [10.179, 4.535, 9.789], [13.223, 8.948, 2.349], [13.382, 1.884, 0.274], [8.912, 1.136, 8.906], [13.513, 5.453, 1.406], [9.13, 13.928, 3.09], [1.343, 2.283, 8.521], [10.671, 4.045, 6.136]], "Se": [[2.116, 6.914, 3.324], [10.626, 9.246, 0.148], [12.152, 1.522, 8.035], [11.581, 6.074, 12.312], [12.093, 14.228, 11.525], [7.322, 5.072, 7.073], [3.577, 4.529, 10.116], [11.081, 13.768, 4.088], [1.081, 4.782, 13.036], [6.678, 3.196, 10.633], [0.443, 10.421, 5.13], [3.146, 2.365, 5.311], [12.349, 11.923, 11.726], [7.154, 1.509, 0.469], [12.282, 12.291, 2.709], [13.175, 6.898, 5.401], [1.945, 10.712, 10.938], [8.91, 12.636, 13.987], [14.159, 3.379, 5.144], [3.283, 13.938, 3.071], [9.102, 10.13, 10.972], [10.314, 7.456, 7.985], [8.766, 12.703, 6.555], [1.278, 0.009, 1.929], [6.34, 13.853, 11.117], [3.297, 12.875, 7.14], [0.557, 13.179, 9.189], [10.31, 3.79, 1.019], [6.97, 6.969, 10.546], [5.874, 7.083, 3.951], [5.382, 1.477, 7.667], [5.021, 4.663, 13.926], [7.581, 10.573, 3.189], [7.1, 9.029, 6.701], [13.308, 9.361, 9.187], [14.194, 14.121, 5.381], [3.678, 8.055, 12.605], [9.461, 6.918, 4.236], [14.357, 8.932, 13.265], [2.341, 10.588, 1.215], [3.762, 8.151, 8.462]], "Sn": [[14.242, 0.838, 12.598], [9.11, 13.325, 11.392], [4.899, 6.024, 11.74], [5.237, 1.219, 13.011], [13.646, 6.528, 13.693], [2.24, 14.407, 5.414], [1.135, 9.265, 2.968]]}}, "run_times": ["melt and quench on a learned NEP in LAMMPS, and an anneal on PET-MAD-S 1.6, 6 runs (100 atoms): 1,087 to 1,143 s each on 4 vCPUs (AMD EPYC).", "r²SCAN+rVV10 relaxation in VASP, 6 runs (100 atoms): 577 to 3,371 s each on 16 vCPUs (AMD EPYC, Intel Xeon).", "r²SCAN response to a field in VASP, 4 runs (100 atoms): 1,948 to 3,515 s each on 16 vCPUs (AMD EPYC, Intel Xeon).", "r²SCAN+rVV10 force constants in VASP, 4 runs (100 atoms): 561 to 1,007 s each on 16 vCPUs (AMD EPYC, Intel Xeon).", "r²SCAN+rVV10 elastic constants in VASP, 6 runs (100 atoms): 947 to 1,828 s each on 16 vCPUs (AMD EPYC, Intel Xeon).", "HSE06 levels in VASP, 4 runs (100 atoms): 190 to 276 s each on 16 vCPUs (AMD EPYC, Intel Xeon).", "r²SCAN optical spectrum in VASP, 4 runs (100 atoms): 536 to 872 s each on 16 vCPUs (AMD EPYC, Intel Xeon)."]}